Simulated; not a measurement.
{"formula": "Li2MnNpS4", "space_group": "P2/m", "property": "effective masses", "method": {"name": "r²SCAN without spin–orbit coupling or phonons, as the bare bands' conductivity masses, averaged over each edge's carriers at 300 K", "program": "The DFT code and BoltzTraP2 26.3.1", "known_error": "We have no test on magnets or on bands as narrow as its electrons', whose masses depend strongly on the functional, and whose real carriers often hop as small polarons."}, "notes": ["A carrier's mass is the harmonic mean over directions.", "The distance to the next band is the least at one k-point, among the states within 0.1 eV of the edge.", "The moments are held in their order, which a real crystal may have lost at 300 K. Another order, even of nearly the same energy, can halve or double a heavy mass.", "Values are capped at 50 mₑ. A heavier mass is only rough, and the interpolation's noise can make it far too light.", "In reality an actinide's 5f bands are much changed by spin–orbit coupling and by correlation, which are left out, so the figures for any edge that is made of them are only a rough guide.", "The remaining notes are on the crystal's structure and ground state.", "A partly filled 5f shell has several states in r²SCAN, and a calculation can end in one that is up to 0.1 eV per atom above the lowest, with another gap and another ranking of the magnetic orders.", "The ground state's moments on neptunium are the spins alone, without the orbital moments that spin–orbit coupling brings. The real moments on neptunium, and their order, may be quite different, or they may vanish.", "r²SCAN puts the filled 5f levels of neptunium too high and the empty ones too low, so the real gap may be much wider than r²SCAN's.", "r²SCAN can choose the wrong magnetic order, or give one to a crystal that really has none."], "caution": "Some of these results are doubtful; see the notes after them.", "structure": {"cell": {"a": 6.446, "b": 3.859, "c": 6.498, "beta": 108.81}, "sites": [["Li", "1a", 0, 0, 0], ["Li", "1e", 0.5, 0.5, 0], ["Mn", "1f", 0, 0.5, 0.5], ["Np", "1g", 0.5, 0, 0.5], ["S", "2m", 0.238, 0, 0.7393], ["S", "2n", 0.2456, 0.5, 0.2489]], "relaxed_in": "r²SCAN", "starting_structure": "a calculated one from the Alexandria database"}, "values": {"electron_mass_mₑ": 7.4, "electron_masses_by_direction_mₑ": {"along b": 3.2, "along c": 12, "normal to the bc plane": "over 50"}, "electron_density_of_states_mass_mₑ": 14, "effective_density_of_conduction_states_at_300_K_per_cm3": 1.2e+21, "distance_to_the_next_conduction_band_of_its_spin_eV": 0.01, "hole_mass_mₑ": 1.4, "hole_masses_by_direction_mₑ": {"along b": 0.52, "along c": 6.0, "normal to the bc plane": "over 50"}, "hole_density_of_states_mass_mₑ": 2.7, "effective_density_of_valence_states_at_300_K_per_cm3": 1.1e+20, "distance_to_the_next_valence_band_of_its_spin_eV": 0.18}, "ground_state": {"method": "r²SCAN", "program": "dft", "energy_above_hull_meV_per_atom": 12, "magnetic_order": "antiferromagnetic"}, "notes_on_the_results": {"notes": ["Electrons: 3.22 mₑ along b, 11.6 along c and 97 normal to the bc plane, with a harmonic mean of 7.38. Their density-of-states mass, with all bands and valleys, is 13.5 mₑ. At the edge's own wavevector, the next band of its spin lies 0.07 eV higher. Among the states within 0.1 eV of the edge, that vertical distance falls to about 0.01 eV.", "Holes: 0.52 mₑ along b, 6.05 along c and 170 normal to the bc plane, with a harmonic mean of 1.44. Their density-of-states mass, with all bands and valleys, is 2.75 mₑ. At the edge's own wavevector, the next band of its spin lies 0.52 eV lower. Among the states within 0.1 eV of the edge, that vertical distance falls to about 0.18 eV.", "The gap of these bands, 0.74 eV, is well under HSE06's, 1.81, so their edges may be other states than the real ones, or have other shapes.", "The magnetic cell is twice as large as the crystal's primitive cell. That folds the bands, so the next band can be the same one, brought from another wavevector.", "The remaining notes are on the crystal's structure and ground state.", "In its magnetic order, a distortion shifts atoms by up to 0.01 Å, which is averaged out in the structure that is given."]}, "run_times": {"this_property": ["r²SCAN single point with band energies, 6 runs (16 atoms, 140 k-points, spin-polarised): from 61 s (bands at 1 k-point) to 4.2 min (bands at 320 k-points) on 16 vCPUs (Intel Xeon), summing to 16 min.", "BoltzTraP2, band interpolation and Boltzmann transport (16 atoms, 12 bands, 581 irreducible k-points): 7 s on 4 vCPUs (Intel Xeon).", "Together these used 4.2 vCPU-hours."]}}